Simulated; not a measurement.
{"formula": "Tl2MgCdBr6", "space_group": "R-3", "property": "relaxed structure and formation energy", "method": {"name": "r²SCAN+rVV10", "program": "our DFT code"}, "notes": ["The values with spin–orbit coupling rest on a further run, with no atom moved. All the others leave it out. In our tests on six compounds, our DFT code and VASP differed by 0.01 eV per atom on average in the coupling's effect on the formation energy.", "The hull is built from a list of measured and predicted phases of these elements, in the same method. Most of those were relaxed by a learned potential and then loosely by DFT, which in a few left the potential's cell as it was.", "Without spin–orbit coupling, which lowers free atoms of Tl, Pb, Bi and Po, the cohesive energy is too high.", "Through its 9 Br, Tl shares faces with 1 Mg and 1 Cd, edges with 6 Tl, 3 Mg and 3 Cd, and corners with 6 Tl. Through its 6 Br, Mg shares faces with 2 Tl, edges with 6 Tl, and corners with 6 Cd. Through its 6 Br, Cd shares faces with 2 Tl, edges with 6 Tl, and corners with 6 Mg.", "Our list of phases has no other structure of this formula, so none was compared.", "Without spin–orbit coupling, the gap in r²SCAN+rVV10 of a halide of Tl or Pb is typically about 10% too narrow."], "values": {"formation_energy_eV_per_atom": -1.175, "energy_above_hull_meV_per_atom": 53, "cohesive_energy_eV_per_atom": 2.85, "band_gap_eV": 2.79, "gap_is_direct": false, "least_direct_gap_eV": 3.08, "density_g_per_cm3": 5.71, "volume_Å3_per_atom": 29.79, "magnetic_order": "none", "formation_energy_with_spin_orbit_eV_per_atom": -1.135, "band_gap_with_spin_orbit_eV": 2.76, "least_direct_gap_with_spin_orbit_eV": 3.01, "dimensions_of_bonding": 3, "is_polar": false, "nearest_neighbours_Å": {"Mg–Br": 2.65, "Cd–Br": 2.75, "Tl–Br": 3.28}, "neighbours": {"Tl": "9 Br (3 at 3.28, 3 at 3.68 and 3 at 3.80 Å) [3 more Br at 4.31 Å]", "Mg": "6 Br at 2.65 Å [MgBr₆ octahedron]", "Cd": "6 Br at 2.75 Å [CdBr₆ octahedron]", "Br": "1 Mg at 2.65 Å, 1 Cd at 2.75 Å and 3 Tl (1 at 3.28, 1 at 3.68 and 1 at 3.80 Å)"}, "lowest_mixture_of_other_formulas": [{"formula": "TlCdBr3", "space_group": "Pnma", "share_of_atoms": 0.5, "formation_energy_eV_per_atom": -1.033, "structure_is_from": "the Materials Project"}, {"formula": "TlMgBr3", "space_group": "Pnma", "share_of_atoms": 0.5, "formation_energy_eV_per_atom": -1.424, "structure_is_by_analogy": true}], "energy_above_that_mixture_meV_per_atom": 53}, "structure": {"cell": {"a": 7.588, "c": 17.92}, "sites": [["Tl", "6c", 0, 0, 0.2473], ["Mg", "3a", 0, 0, 0], ["Cd", "3b", 0, 0, 0.5], ["Br", "18f", 0.0079, 0.4357, 0.7494]], "relaxed_in": "r²SCAN+rVV10", "before_relaxation": {"source": "a calculated one from the Alexandria database", "space_group": "R3", "cell": {"a": 7.695, "c": 18.607}, "sites": [["Tl", "3a", 0, 0, 0], ["Tl", "3a", 0, 0, 0.4986], ["Mg", "3a", 0, 0, 0.7306], ["Cd", "3a", 0, 0, 0.2314], ["Br", "9b", 0.0024, 0.4327, 0.4745], ["Br", "9b", 0.1036, 0.7572, 0.3101]]}}, "notes_on_the_results": {"notes": ["DFT reaches this structure both by itself and after a learned potential has taken the relaxation's first steps. No distortion of lower symmetry was looked for, except any that an order of spins or orbitals brings, so the crystal may be unstable against one.", "The crystal's relaxation began in space group R3 with 10 atoms in the primitive cell, and ended within 0.03 Å of the higher symmetry of space group R-3.", "The formation energy is relative to hcp Tl, hcp Mg, hcp Cd and solid Br₂.", "No moments survive from a start with parallel spins.", "The band gap is indirect, from a point near k = (0, 0.22, 0.94) to Γ. The least direct gap lies at Γ. Here k is in the reciprocal axes of the conventional cell."], "on_the_method": {"known_error": "On compounds with a large volume per atom in our tests, it missed measured formation enthalpies by 0.06 eV per atom and volumes by 1.7% on average. Its competing phases and elements may have used any of our builds. Put on one zero, their energies agreed within 0.13 meV per atom in nine of ten, but about one magnetic run in fifty ended in another state."}}, "run_times": {"relaxation_and_ground_state": ["The learned potential PET-MAD, first guess at the structure, which DFT may not use (10 atoms): 15 s on 4 vCPUs (AMD EPYC).", "Our DFT code, r²SCAN+rVV10 single point, 3 runs (10 atoms, 3×3×3 k-mesh): from 7 s to 19 s (spin-polarised) on 4 vCPUs (Intel Xeon), summing to 38 s.", "Our DFT code, r²SCAN+rVV10 relaxation, 2 runs (10 atoms, 3×3×3 k-mesh): 15 s (6 steps) and 28 s (9 steps) on 4 vCPUs (Intel Xeon).", "Our DFT code, r²SCAN+rVV10 relaxation (10 atoms, 5×5×5 k-mesh, 2 steps): 11 s on 16 vCPUs (Intel Xeon).", "Our DFT code, r²SCAN+rVV10 single point with band energies, 3 runs (10 atoms, 3×3×3 k-mesh): from 13 s (bands at 15 k-points) to 20 s (bands at 41 k-points) on 4 vCPUs (Intel Xeon), summing to 50 s.", "Our DFT code, r²SCAN+rVV10+SOC single point with band energies (10 atoms, 3×3×3 k-mesh, bands at 11 k-points): 6 s on 16 vCPUs (AMD EPYC).", "Together these used 14 vCPU-minutes."]}}